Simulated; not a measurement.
{"formula": "C16H14O2", "space_group": "P2_1", "property": "relaxed structure and formation energy", "method": {"name": "r²SCAN+rVV10", "program": "dft", "known_error": "On molecular and organic crystals with hydrogen in our tests, none with a Hubbard U, it put 14 formation energies 0.1 eV per atom below their measured enthalpies, and made volumes 5% too small, on average. Its competing phases and elements may have used any of our builds. Put on one zero, their energies agreed within 0.13 meV per atom in nine of ten, but about one magnetic run in fifty ended in another state."}, "notes": ["The hull is built from a list of measured and predicted phases of these elements, in the same method. Most of those were relaxed by a learned potential and then loosely by DFT, which in a few left the potential's cell as it was.", "The formation energy leaves out zero-point energy, which matters with so much hydrogen.", "The cohesive energy is relative to free atoms, and not to free molecules.", "An organic compound can lie far above the hull and still keep, since its bonds change only over high barriers.", "The groups are judged by their atoms' distances, and leave out bonds to metals.", "A label such as C1 counts that element's sites, in the structure's order.", "The formation energy is relative to graphite, H₂ molecules and O₂ molecules.", "Our list of phases has no other structure of this formula, so none was compared.", "In a crystal of molecules, the gap in r²SCAN+rVV10 was typically 35 to 45% narrower than by G₀W₀ in our tests."], "structure": {"cell": {"a": 5.868, "b": 7.526, "c": 13.321, "beta": 95.83}, "sites": [["C", "2a", 0.0054, 0, 0.0642], ["C", "2a", 0.0169, 0.6014, 0.7616], ["C", "2a", 0.0053, 0.3734, 0.4747], ["C", "2a", 0.0688, 0.7939, 0.6166], ["C", "2a", 0.082, 0.1933, 0.3318], ["C", "2a", 0.1067, 0.0961, 0.1474], ["C", "2a", 0.0995, 0.9986, 0.9738], ["C", "2a", 0.1846, 0.6681, 0.285], ["C", "2a", 0.2303, 0.3501, 0.5169], ["C", "2a", 0.3072, 0.1916, 0.1361], ["C", "2a", 0.3001, 0.0951, 0.9634], ["C", "2a", 0.309, 0.1727, 0.3732], ["C", "2a", 0.3812, 0.2495, 0.4661], ["C", "2a", 0.4052, 0.1907, 0.0454], ["C", "2a", 0.3934, 0.6773, 0.255], ["C", "2a", 0.438, 0.7043, 0.1482], ["H", "2a", 0.0202, 0.9259, 0.9093], ["H", "2a", 0.1118, 0.9535, 0.4865], ["H", "2a", 0.0317, 0.675, 0.2318], ["H", "2a", 0.152, 0.4289, 0.9278], ["H", "2a", 0.1581, 0.6543, 0.3639], ["H", "2a", 0.2441, 0.8096, 0.6497], ["H", "2a", 0.2851, 0.4101, 0.5894], ["H", "2a", 0.286, 0.6744, 0.0965], ["H", "2a", 0.3873, 0.2714, 0.1974], ["H", "2a", 0.4266, 0.0924, 0.3346], ["H", "2a", 0.4552, 0.1707, 0.6907], ["H", "2a", 0.4393, 0.7651, 0.9608], ["H", "2a", 0.4444, 0.7288, 0.5006], ["H", "2a", 0.492, 0.8415, 0.1361], ["O", "2a", 0.2089, 0.5349, 0.7623], ["O", "2a", 0.3761, 0.0879, 0.8715]], "relaxed_in": "r²SCAN+rVV10", "before_relaxation": {"source": "a measured one from the Crystallography Open Database", "space_group": "P2_1", "cell": {"a": 6.014, "b": 7.884, "c": 13.599, "beta": 94.44}, "sites": [["C", "2a", 0.0125, 0, 0.0696], ["C", "2a", 0.0182, 0.6008, 0.7596], ["C", "2a", 0.0206, 0.3555, 0.473], ["C", "2a", 0.057, 0.7845, 0.6151], ["C", "2a", 0.0814, 0.1835, 0.3323], ["C", "2a", 0.1023, 0.0973, 0.149], ["C", "2a", 0.1079, 0.9985, 0.9819], ["C", "2a", 0.2043, 0.6552, 0.2785], ["C", "2a", 0.2337, 0.3246, 0.5114], ["C", "2a", 0.2921, 0.1921, 0.1356], ["C", "2a", 0.2969, 0.0946, 0.9687], ["C", "2a", 0.2988, 0.1545, 0.3703], ["C", "2a", 0.3714, 0.2239, 0.4602], ["C", "2a", 0.3906, 0.1909, 0.0467], ["C", "2a", 0.4014, 0.6681, 0.2482], ["C", "2a", 0.4469, 0.6969, 0.1447], ["H", "2a", 0.0458, 0.9323, 0.9302], ["H", "2a", 0.0723, 0.925, 0.4932], ["H", "2a", 0.0797, 0.6641, 0.2338], ["H", "2a", 0.1145, 0.4352, 0.9233], ["H", "2a", 0.1868, 0.637, 0.345], ["H", "2a", 0.2033, 0.8041, 0.6399], ["H", "2a", 0.2851, 0.3715, 0.5717], ["H", "2a", 0.3142, 0.674, 0.1016], ["H", "2a", 0.3546, 0.2578, 0.1874], ["H", "2a", 0.3946, 0.089, 0.3356], ["H", "2a", 0.46, 0.1691, 0.699], ["H", "2a", 0.4813, 0.7542, 0.9606], ["H", "2a", 0.4841, 0.7023, 0.5133], ["H", "2a", 0.4905, 0.8139, 0.1353], ["O", "2a", 0.2048, 0.5389, 0.7596], ["O", "2a", 0.3762, 0.0849, 0.878]]}}, "values": {"formation_energy_eV_per_atom": -0.091, "energy_above_hull_meV_per_atom": 210, "cohesive_energy_eV_per_atom": 5.15, "band_gap_eV": 3.11, "gap_is_direct": true, "least_direct_gap_eV": 3.11, "density_g_per_cm3": 1.35, "volume_Å3_per_atom": 9.14, "magnetic_order": "none", "covalent_groups_of_non_metals_per_formula_unit": {"C16H14O2": 1}, "dimensions_of_bonding": 0, "is_polar": true, "nearest_neighbours_Å": {"C–H": 1.08, "C–O": 1.23, "C–C": 1.33}, "neighbours": {"C1, C3, C4, C7, C9, C10, C12, C13, C14 and C15": "1 H at 1.08 to 1.09 Å and 2 C at 1.33 to 1.49 Å (C–C–C 120 to 123°)", "C2 and C11": "1 O at 1.23 to 1.35 Å and 2 C at 1.40 to 1.49 Å", "C5 and C6": "3 C at 1.40 to 1.49 Å", "C8": "2 H at 1.08 and 1.09 Å (117° apart) and 1 C at 1.33 Å", "C16": "2 H at 1.09 and 1.10 Å (109° apart), 1 O at 1.44 Å and 1 C at 1.49 Å (O–C–C 108°)", "H1, H2, H3, H4, H5, H6, H7, H8, H9, H10, H11, H12, H13 and H14": "1 C at 1.08 to 1.10 Å", "O1": "1 C at 1.23 Å", "O2": "2 C at 1.35 and 1.44 Å (118° apart)"}, "lowest_mixture_of_other_formulas": [{"formula": "C", "share_of_atoms": 0.422}, {"formula": "CH4", "space_group": "I-43m", "share_of_atoms": 0.391, "formation_energy_eV_per_atom": -0.258, "structure_is_from": "the Materials Project"}, {"formula": "H2O", "space_group": "R-3", "share_of_atoms": 0.188, "formation_energy_eV_per_atom": -1.067, "structure_is_from": "the Materials Project"}], "energy_above_that_mixture_meV_per_atom": 210}, "measured": ["Measured at an unlisted temperature: a = 6.014 Å, b = 7.884 Å, c = 13.599 Å and β = 94.44° (Acta Crystallographica E, 2014; COD 2239669). The relaxed volume is 9.0% smaller. In the measured cell, the relaxed fractional coordinates put every atom but H within 0.18 Å of its measured place, and every H within 0.35 Å. A measured place of H is often rough, above all where it was found with X-rays, which hardly see H and put it too near the atom that it is bonded to. One C atom's nearest C in the measured crystal lies at 1.29 Å, and in the relaxed one those two lie 1.33 Å apart. Either the calculation or the measurement may be at fault, since published coordinates are often much less sure than the cell."], "notes_on_the_results": {"notes": ["DFT reaches this structure both by itself and after a learned potential has taken the relaxation's first steps. No distortion of lower symmetry was looked for, except any that an order of spins or orbitals brings, so the crystal may be unstable against one.", "Its volume ends 9% smaller than in the measured structure from which it began. The calculation leaves out thermal and zero-point expansion.", "The strongest bonds, judged by their lengths, form separate C₁₆H₁₄O₂ groups, and the shortest contact between those is H–H at 2.33 Å. Between atoms other than H it is C–O at 3.24 Å.", "No moments survive from a start with parallel spins.", "The band gap is direct, at the zone-boundary point k = (0.5, 0, −0.5). The valence bands are as high at a point near k = (0.34, 0, 0.37), to within 0.01 eV. Here k is in the reciprocal axes of the conventional cell."]}, "run_times": {"relaxation_and_ground_state": ["The learned potential PET-MAD, first guess at the structure, which DFT may not use (64 atoms): 59 s on 4 vCPUs (AMD EPYC).", "r²SCAN+rVV10 single point, 2 runs (64 atoms, spin-polarised): 15 s (18 k-points) and 20 s (16 k-points) on 16 vCPUs (AMD EPYC).", "r²SCAN+rVV10 relaxation, 3 runs (64 atoms): from 24 s (72 k-points, 2 steps) to 36 s (18 k-points, 15 steps) on 16 vCPUs (AMD EPYC), summing to 86 s.", "r²SCAN+rVV10 single point with band energies, 2 runs (64 atoms, 16 k-points): 9 s (bands at 15 k-points) and 33 s (bands at 56 k-points) on 16 vCPUs (AMD EPYC).", "Together these used 47 vCPU-minutes."]}}